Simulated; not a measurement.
{"material": "amorphous SiO₂/largely crystalline HfO₂ with an oxide layer of 75% Zr and 25% Ce", "family": "dipole layers between amorphous silica and largely crystalline hafnia", "design": {"dopant": "Ce", "codopant": "Zr", "share": 75}, "added_cations_1e14_per_cm2": {"Ce": 1.81, "Zr": 5.44}, "method": "Learned potentials made this structure. NEP89 quenched the two films, and PET-MAD relaxed them, and then, with every mass set to 25 u, melted the middle of the stack at 5000 K, held it at 3200 K for 4.5 ps, cooled it to 1400 K in 9 ps and then to 100 K, and relaxed it. r²SCAN at 500 eV (PAW, Γ point, dipole correction) then relaxed it for up to 12 steps, towards 0.12 eV/Å. Atoms tagged 0 stayed where the potentials put them, and those tagged 2 moved as one body. The undoped stacks' and crystalline oxides' values were calculated beforehand in the DFT code, with the same PAW files. A threshold shift is the vacuum step of a blank, which is the same stack with a layer of HfO₂, less this stack's.", "check_against_measurements": "This method missed its check: for six elements, differences between mean shifts were 0.32 V off, where 0.25 was allowed and predicting no change gives 0.44. That supports a large change's direction, and not its size. The other quantities are unchecked. No measured shift was compared for Ce. No measured shift was compared for Zr.", "limits": "There is no silicon channel, gate metal or fixed charge, and the layer was put at the interface by hand. The potentials have no explicit long-range electrostatics. PET-MAD's energies favour large dipoles more than r²SCAN's do, so it probably exaggerates differences between layers. The slab's free faces can set its gap. The melt's height is fixed by an assumed volume for each oxide, which the added thickness mostly repeats.", "note": "This is one small glass. Its step scatters from glass to glass by 0.6 to 1.2 V, depending on the layer, so only the mean of many is a prediction. A state's shares are as the DFT code divides it among the atoms, and another division would give other shares.", "zero_of_the_shifts": "The blank only adds HfO₂ to HfO₂, which should shift nothing, yet its vacuum step lies 0.26 ± 0.05 V from that of the stack with no layer, for an unknown cause. So the zero of these shifts is unsure by about that much, and those from the blank were mostly more negative than the measured ones.", "threshold_shift_of_all_cells_V": {"mean": -0.289, "standard_error": 0.06, "cells": 124, "mean_from_the_stack_with_no_layer": -0.02}, "r2SCAN": {"vacuum_step_hafnia_less_silica_eV": -1.312, "slab_gap_eV": 1.854, "highest_filled_state_shares": {"O": 0.93, "Si": 0.02, "Hf": 0.01, "Zr": 0.01, "Ce": 0.03}, "lowest_empty_state_shares": {"O": 0.04, "Si": 0.0, "Hf": 0.0, "Zr": 0.0, "Ce": 0.95}, "threshold_shift_V": -0.272, "largest_force_left_eV_per_angstrom": 0.107, "dopants": {"Ce": {"effective_coordination_number": 4.7, "oxygen_bond_angstrom": 2.199, "share_of_its_oxygens_on_Si": 0.1, "share_of_its_oxygens_on_Hf": 0.6}, "Zr": {"effective_coordination_number": 5.39, "oxygen_bond_angstrom": 2.082, "share_of_its_oxygens_on_Si": 0.37, "share_of_its_oxygens_on_Hf": 0.52}}, "Si_O_Si_bridges": 41, "oxygens_on_one_Si": 14, "O_O_bonds": 0}, "structure_from_the_learned_potentials": {"cell_angstrom": [10.5, 10.5, 29.0], "elements": "O O Si O O O O Si O O O Si O O O Si O Si Si O O O O O O O Si O Si Si O O O Si O O Si O Si O Si O O O O Si O O Si O Si O O O O Si O O Si O O Si Si O O Si Si O Si Si O O O Hf O Hf O Hf Hf Hf Hf Hf O O O O O Hf O O O O O O O Hf O Hf O Hf O Hf O O Hf O Hf O Hf O O O Hf O O O O Hf O O O O O Hf O Hf Hf O O O Hf O Hf O O O O Hf O Hf O O O O Zr O Zr O O O O Ce O Zr Zr O O O Zr O Zr O O O O O O Ce", "tags": "011101100111100111110100110110010101000001100110000011000111101100001101111222121222221211121211222122211122121111222122121211211211111122222121111111111111111111111111", "positions_angstrom": [[8.967, 6.445, 8.12], [9.977, 0.148, 12.642], [2.341, 2.889, 11.485], [5.016, 6.61, 9.821], [9.405, 0.626, 8.007], [7.94, 5.861, 12.248], [9.361, 4.965, 10.279], [9.169, 3.607, 6.252], [5.308, 5.463, 5.293], [6.45, 4.24, 14.087], [10.215, 6.953, 14.972], [7.642, 7.429, 11.882], [3.528, 7.762, 11.709], [7.286, 8.563, 7.884], [1.901, 3.538, 7.533], [0.787, 0.389, 11.701], [8.426, 0.275, 10.421], [2.04, 4.371, 8.894], [9.595, 10.366, 9.397], [2.825, 9.374, 9.571], [4.008, 9.13, 7.373], [3.63, 4.692, 9.046], [6.119, 5.39, 7.725], [0.86, 5.498, 8.794], [8.384, 8.42, 12.905], [6.206, 1.616, 11.14], [3.455, 10.267, 8.369], [1.823, 5.869, 14.37], [3.202, 9.261, 11.131], [6.698, 5.622, 6.174], [3.082, 10.198, 5.211], [0.472, 0.314, 10.125], [2.336, 0.606, 7.545], [6.673, 2.859, 14.901], [7.866, 4.524, 5.826], [1.276, 1.845, 12.1], [9.377, 0.523, 6.38], [7.292, 7.122, 5.818], [1.704, 3.716, 5.931], [3.676, 7.601, 5.078], [1.979, 0.696, 5.95], [4.509, 10.194, 11.315], [6.057, 7.705, 11.981], [3.804, 6.419, 7.257], [4.608, 0.813, 8.891], [5.147, 5.254, 13.996], [3.676, 2.167, 10.96], [8.884, 2.026, 5.927], [8.414, 7.812, 8.795], [9.402, 3.874, 7.837], [4.685, 5.792, 8.449], [0.396, 0.261, 5.802], [2.547, 3.867, 12.712], [5.322, 2.038, 15.173], [2.661, 4.949, 5.368], [9.754, 5.168, 8.742], [0.123, 4.007, 5.569], [10.266, 4.968, 12.901], [0.447, 6.265, 13.603], [4.78, 5.465, 12.371], [7.917, 7.555, 10.292], [7.172, 8.71, 6.25], [9.032, 4.74, 11.834], [1.625, 3.541, 10.201], [8.358, 9.813, 5.881], [4.127, 9.036, 5.757], [3.829, 6.07, 5.675], [2.122, 2.226, 5.374], [4.851, 6.795, 11.437], [4.807, 1.104, 10.539], [5.762, 9.239, 5.584], [9.684, 8.804, 8.985], [5.244, 6.748, 14.581], [7.207, 3.118, 18.513], [0.018, 1.802, 16.667], [3.777, 9.421, 22.388], [0.275, 5.54, 23.868], [2.024, 1.584, 23.491], [3.688, 8.328, 18.215], [7.272, 4.177, 22.398], [5.595, 5.883, 19.7], [2.025, 6.836, 23.496], [9.015, 5.587, 21.916], [7.277, 7.985, 23.922], [9.013, 0.336, 21.904], [0.275, 7.982, 23.918], [3.602, 9.666, 20.012], [0.274, 4.174, 22.393], [7.187, 9.71, 20.171], [7.142, 1.784, 20.1], [5.39, 1.846, 18.098], [5.528, 8.306, 22.107], [2.217, 4.504, 18.318], [2.024, 5.586, 21.912], [3.821, 6.952, 19.875], [0.209, 8.352, 18.881], [7.272, 2.732, 23.92], [7.274, 9.423, 22.388], [9.021, 3.06, 22.104], [9.153, 5.606, 19.724], [9.024, 8.306, 22.104], [0.273, 9.422, 22.389], [7.269, 0.29, 23.862], [0.381, 4.413, 20.174], [1.077, 6.301, 16.455], [3.809, 4.454, 20.304], [9.02, 1.586, 23.49], [5.523, 3.06, 22.106], [1.966, 0.59, 19.737], [5.526, 5.589, 21.914], [0.252, 9.774, 20.355], [2.949, 7.242, 16.359], [2.32, 3.734, 14.653], [5.396, 7.208, 17.991], [3.776, 0.287, 23.861], [2.026, 3.057, 22.101], [0.275, 2.73, 23.913], [8.899, 0.52, 19.792], [5.522, 0.337, 21.902], [3.775, 7.981, 23.918], [7.472, 3.008, 16.317], [2.025, 8.307, 22.104], [7.313, 4.474, 20.214], [5.526, 6.836, 23.5], [0.155, 1.697, 19.598], [3.836, 3.157, 18.721], [5.522, 1.583, 23.491], [5.514, 4.395, 18.334], [9.076, 4.076, 18.335], [0.266, 0.289, 23.861], [5.484, 0.533, 19.784], [2.284, 1.907, 18.088], [2.063, 5.815, 19.885], [0.929, 4.336, 16.203], [3.447, 9.853, 16.578], [3.767, 1.731, 20.142], [7.271, 5.54, 23.878], [9.023, 6.837, 23.5], [3.771, 2.729, 23.92], [3.775, 4.173, 22.395], [2.022, 0.334, 21.908], [9.1, 9.478, 18.374], [3.774, 5.539, 23.87], [7.484, 6.88, 19.499], [8.659, 1.097, 16.109], [7.729, 1.76, 14.159], [0.493, 3.192, 18.127], [1.972, 9.821, 12.015], [9.903, 6.734, 17.802], [1.499, 9.82, 18.136], [8.345, 1.429, 18.061], [7.216, 8.455, 17.968], [8.61, 3.183, 11.91], [5.213, 0.309, 16.15], [1.496, 0.297, 16.134], [4.99, 9.725, 14.492], [0.536, 7.538, 12.652], [7.158, 10.169, 16.292], [10.111, 8.928, 13.85], [4.071, 4.452, 14.931], [7.956, 1.377, 12.002], [1.841, 7.232, 18.374], [0.205, 6.948, 20.305], [1.593, 9.314, 14.701], [9.901, 10.104, 15.529], [5.391, 9.74, 18.162], [2.325, 1.804, 15.163], [3.611, 8.234, 14.569]]}, "structure_after_r2SCAN": {"cell_angstrom": [10.5, 10.5, 29.0], "elements": "O O Si O O O O Si O O O Si O O O Si O Si Si O O O O O O O Si O Si Si O O O Si O O Si O Si O Si O O O O Si O O Si O Si O O O O Si O O Si O O Si Si O O Si Si O Si Si O O O Hf O Hf O Hf Hf Hf Hf Hf O O O O O Hf O O O O O O O Hf O Hf O Hf O Hf O O Hf O Hf O Hf O O O Hf O O O O Hf O O O O O Hf O Hf Hf O O O Hf O Hf O O O O Hf O Hf O O O O Zr O Zr O O O O Ce O Zr Zr O O O Zr O Zr O O O O O O Ce", "tags": "011101100111100111110100110110010101000001100110000011000111101100001101111222121222221211121211222122211122121111222122121211211211111122222121111111111111111111111111", "positions_angstrom": [[8.967, 6.445, 8.12], [9.891, 0.094, 12.63], [2.25, 2.843, 11.445], [4.973, 6.635, 9.799], [9.405, 0.626, 8.007], [7.836, 5.785, 12.194], [9.336, 4.939, 10.266], [9.169, 3.607, 6.252], [5.308, 5.463, 5.293], [6.12, 4.117, 13.94], [9.976, 6.872, 14.918], [7.512, 7.346, 11.825], [3.419, 7.735, 11.655], [7.286, 8.563, 7.884], [1.901, 3.538, 7.533], [0.724, 0.341, 11.73], [8.358, 0.215, 10.373], [2.031, 4.361, 8.89], [9.574, 10.353, 9.389], [2.787, 9.394, 9.561], [4.008, 9.13, 7.373], [3.618, 4.695, 9.057], [6.119, 5.39, 7.725], [0.86, 5.498, 8.794], [8.22, 8.379, 12.823], [6.151, 1.63, 11.106], [3.455, 10.267, 8.369], [1.63, 5.812, 14.377], [3.16, 9.259, 11.116], [6.698, 5.622, 6.174], [3.082, 10.198, 5.211], [0.429, 0.301, 10.149], [2.336, 0.606, 7.545], [6.28, 2.702, 14.706], [7.866, 4.524, 5.826], [1.2, 1.809, 12.122], [9.377, 0.523, 6.38], [7.292, 7.122, 5.818], [1.704, 3.716, 5.931], [3.676, 7.601, 5.078], [1.979, 0.696, 5.95], [4.488, 10.158, 11.303], [5.936, 7.582, 12.0], [3.804, 6.419, 7.257], [4.608, 0.813, 8.891], [4.797, 5.107, 13.902], [3.599, 2.1, 10.992], [8.884, 2.026, 5.927], [8.414, 7.812, 8.795], [9.402, 3.874, 7.837], [4.685, 5.792, 8.449], [0.396, 0.261, 5.802], [2.374, 3.886, 12.624], [4.955, 1.81, 14.804], [2.661, 4.949, 5.368], [9.754, 5.168, 8.742], [0.123, 4.007, 5.569], [10.152, 4.898, 12.882], [0.268, 6.217, 13.59], [4.531, 5.375, 12.262], [7.828, 7.526, 10.256], [7.172, 8.71, 6.25], [8.943, 4.678, 11.792], [1.572, 3.448, 10.125], [8.358, 9.813, 5.881], [4.127, 9.036, 5.757], [3.829, 6.07, 5.675], [2.122, 2.226, 5.374], [4.719, 6.736, 11.405], [4.758, 1.083, 10.537], [5.762, 9.239, 5.584], [9.686, 8.783, 9.01], [4.815, 6.599, 14.5], [6.648, 3.019, 18.348], [-0.493, 1.742, 16.5], [3.195, 9.332, 22.237], [-0.307, 5.451, 23.717], [1.442, 1.496, 23.34], [3.205, 8.261, 18.098], [6.69, 4.088, 22.247], [5.067, 5.791, 19.552], [1.443, 6.748, 23.345], [8.433, 5.498, 21.765], [6.695, 7.896, 23.771], [8.431, 0.247, 21.754], [-0.307, 7.894, 23.767], [3.038, 9.601, 19.874], [-0.308, 4.085, 22.242], [6.636, 9.618, 20.03], [6.554, 1.698, 19.935], [4.8, 1.755, 17.908], [4.946, 8.218, 21.956], [1.62, 4.581, 18.09], [1.442, 5.497, 21.761], [3.305, 6.865, 19.758], [-0.348, 8.273, 18.726], [6.69, 2.643, 23.769], [6.692, 9.334, 22.237], [8.439, 2.972, 21.953], [8.609, 5.515, 19.572], [8.442, 8.218, 21.953], [-0.308, 9.333, 22.238], [6.687, 0.201, 23.711], [-0.164, 4.334, 20.008], [0.748, 6.117, 16.469], [3.188, 4.361, 20.137], [8.438, 1.497, 23.339], [4.941, 2.971, 21.955], [1.386, 0.534, 19.608], [4.944, 5.5, 21.763], [-0.334, 9.689, 20.211], [2.531, 7.22, 16.322], [1.971, 3.618, 14.535], [4.884, 7.103, 17.867], [3.194, 0.198, 23.71], [1.444, 2.968, 21.95], [-0.307, 2.641, 23.762], [8.339, 0.416, 19.652], [4.94, 0.248, 21.751], [3.193, 7.892, 23.767], [6.926, 2.839, 16.191], [1.443, 8.218, 21.953], [6.751, 4.382, 20.059], [4.944, 6.747, 23.35], [-0.414, 1.626, 19.452], [3.267, 3.09, 18.556], [4.941, 1.494, 23.34], [4.952, 4.305, 18.194], [8.503, 3.991, 18.171], [-0.315, 0.2, 23.71], [4.917, 0.451, 19.641], [1.688, 1.896, 17.979], [1.508, 5.782, 19.762], [0.491, 4.191, 15.98], [2.934, 9.912, 16.65], [3.214, 1.667, 19.975], [6.69, 5.451, 23.727], [8.442, 6.748, 23.349], [3.19, 2.64, 23.769], [3.193, 4.085, 22.244], [1.44, 0.245, 21.757], [8.532, 9.38, 18.216], [3.193, 5.45, 23.719], [6.958, 6.786, 19.34], [8.18, 0.94, 16.008], [7.455, 1.667, 14.048], [-0.091, 3.121, 17.964], [1.936, 9.794, 12.026], [9.461, 6.564, 17.69], [0.871, 9.814, 18.017], [7.841, 1.354, 17.94], [6.674, 8.355, 17.808], [8.554, 3.117, 11.873], [4.682, 0.255, 16.026], [1.068, 0.277, 16.095], [4.465, 9.492, 14.499], [0.453, 7.499, 12.666], [6.632, 10.082, 16.18], [9.878, 8.864, 13.847], [3.757, 4.266, 14.859], [7.888, 1.314, 11.948], [1.341, 7.247, 18.305], [-0.366, 6.886, 20.178], [1.26, 9.348, 14.642], [9.462, 9.952, 15.5], [4.914, 9.627, 18.055], [2.038, 1.742, 15.158], [3.11, 8.006, 14.363]]}, "run_times": ["melt and quench of 2 cells with the learned potential PET-MAD, 64 runs (168 atoms): 2,177 to 7,781 s each on 4 vCPUs (AMD EPYC, Intel Xeon).", "r²SCAN relaxation, 128 runs (168 atoms): 385 to 3,536 s each on 16 vCPUs (AMD EPYC, Intel Xeon).", "HSE06 single point, 4 runs (168 atoms): 550 to 2,776 s each on 16 vCPUs (AMD EPYC, Intel Xeon)."]}